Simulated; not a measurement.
{"formula": "BaNiZn4", "space_group": "Immm", "property": "electric field gradients and quadrupole couplings", "method": {"name": "r²SCAN", "program": "our DFT code", "known_error": "In our tests on 74 crystals, 83 quadrupole couplings of various elements lay typically 10% from the measured ones, and within 25% four times in five, though small ones can be far off."}, "notes": ["The gradients are for atoms at rest. Vzz is the tensor's principal value of largest size. A coupling is the size of eQVzz/h, for the isotope's tabulated quadrupole moment Q (Stone, IAEA, INDC(NDS)-0833, 2021). A site's number counts its element's sites in the structure's order.", "The gradient at Ni is less sure than the known error says. In our repeats of gradients over 0.3 × 10²¹ V/m² that passed our other checks, our DFT code's and VASP's sizes differed by over a quarter at 17 of 48 sites of Ni and 12 of 44 of Ir, against 4% of all others."], "caution": "Some of these results are doubtful; see the notes after them.", "values": {"sites": {"Ba": {"Vzz_1e21_V_per_m2": 7.71, "asymmetry": 0.26, "isotope": "137Ba", "quadrupole_coupling_size_MHz": 44.0, "highest_NQR_line_MHz": 22.2}, "Ni": {"Vzz_1e21_V_per_m2": -5.2, "asymmetry": 0.79, "isotope": "61Ni", "quadrupole_coupling_size_MHz": 20.4, "highest_NQR_line_MHz": 11.2}, "Zn1": {"Vzz_1e21_V_per_m2": -8.56, "asymmetry": 0.93, "Vzz_axis": "along b (towards a neighbouring Zn)", "isotope": "67Zn", "quadrupole_coupling_size_MHz": 25.2, "highest_NQR_line_MHz": 6.76}, "Zn2": {"Vzz_1e21_V_per_m2": -7.2, "asymmetry": 0.37, "Vzz_axis": "along c", "isotope": "67Zn", "quadrupole_coupling_size_MHz": 21.2, "highest_NQR_line_MHz": 6.21}, "Zn3": {"Vzz_1e21_V_per_m2": -6.81, "asymmetry": 0.63, "Vzz_axis": "at 27° to its shortest bond (to Ni)", "isotope": "67Zn", "quadrupole_coupling_size_MHz": 20.1, "highest_NQR_line_MHz": 5.65}}}, "structure": {"cell": {"a": 4.914, "b": 6.341, "c": 16.052}, "sites": [["Ba", "4i", 0, 0, 0.281], ["Ni", "4e", 0.2337, 0, 0], ["Zn", "4h", 0, 0.187, 0.5], ["Zn", "4j", 0.5, 0, 0.126], ["Zn", "8l", 0, 0.2862, 0.083]], "relaxed_in": "r²SCAN", "starting_structure": "a calculated one from the Alexandria database"}, "ground_state": {"method": "r²SCAN", "program": "our DFT code", "energy_above_hull_meV_per_atom": 115, "magnetic_order": "none"}, "notes_on_the_results": {"notes": ["At Ba and Ni, a coarser mesh of k-points may change the gradient by up to a quarter, or by 0.04 × 10²¹ V/m² where it is small.", "Where the asymmetry is near 1, Vzz's sign and axis say little."]}, "run_times": {"this_property": ["Our DFT code, r²SCAN single point with electric field gradients, 2 runs (12 atoms): 15 s (432 k-points) and 25 s (800 k-points) on 16 vCPUs (AMD EPYC)."]}}